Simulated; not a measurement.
{"formula": "Ag3SbS3", "space_group": "R3c", "property": "Raman spectrum", "method": {"name": "harmonic modes at Γ, from force constants, Born charges and Raman tensors by perturbation theory in r²SCAN, with Placzek's formula for a powder's areas at 532 nm and 300 K, off resonance", "program": "The DFT code, with our own scripts for the modes, their symmetries and their areas", "known_error": "In our tests on 40 insulators, half of 110 measured Raman lines were met within 1.4%, and nine in ten within 7%; the line of largest area was the one that is measured strongest in 8 of 10 crystals (whose spectra we took from memory), and no efficiency was set against a measured one."}, "notes": ["Strongest means of largest area. Widths aren't calculated, and a narrow line may stand taller.", "Only a few kinds of bond are examined in naming a mode's motion, so it may also stretch others.", "Polar modes are given at their transverse frequencies, with only the Raman area that is scattered within about 15 cm⁻¹ of those. Their longitudinal and oblique waves scatter at other frequencies, and are left out of the lines, the total and the shares.", "Stability away from Γ wasn't calculated.", "The values leave out spin–orbit coupling.", "The remaining notes are on the crystal's structure and ground state.", "A real form can lie above another if it is made at high pressure or temperature. DFT can also misrank two forms, as r²SCAN puts rutile above anatase, and hcp Co above bcc.", "r²SCAN puts Cu's and Ag's filled d levels too high, so such a compound's gap is typically 0.6 to 1.1 eV too narrow, and can close."], "caution": "Some of these results are doubtful; see the notes after them.", "values": {"lines_allowed_by_symmetry": 19, "strongest_line_cm-1": 319, "strongest_line_percent_of_area": 34, "strongest_line_efficiency_1e-9_per_cm_per_sr": 4700, "total_efficiency_1e-9_per_cm_per_sr": 14000, "lines": [{"frequency_cm-1": 15, "symmetry": "E", "area_percent_of_strongest": null, "kinetic_energy_and_motion": "Ag 89%"}, {"frequency_cm-1": 31, "symmetry": "A1", "area_percent_of_strongest": null, "kinetic_energy_and_motion": "Ag 97%"}, {"frequency_cm-1": 33, "symmetry": "E", "area_percent_of_strongest": null, "kinetic_energy_and_motion": "Ag 98%"}, {"frequency_cm-1": 38, "symmetry": "E", "area_percent_of_strongest": null, "kinetic_energy_and_motion": "Ag 83%"}, {"frequency_cm-1": 45, "symmetry": "A1", "area_percent_of_strongest": null, "kinetic_energy_and_motion": "Ag 82%"}, {"frequency_cm-1": 45, "symmetry": "E", "area_percent_of_strongest": null, "kinetic_energy_and_motion": "Ag 84%"}, {"frequency_cm-1": 62, "symmetry": "E", "area_percent_of_strongest": 21, "kinetic_energy_and_motion": "Ag 56%, Sb 28%, S 16%"}, {"frequency_cm-1": 88, "symmetry": "E", "area_percent_of_strongest": 15, "kinetic_energy_and_motion": "Ag 42%, Sb 34%, S 24%"}, {"frequency_cm-1": 103, "symmetry": "E", "area_percent_of_strongest": 8, "kinetic_energy_and_motion": "Sb 53%, Ag 26%, S 21%"}, {"frequency_cm-1": 115, "symmetry": "A1", "area_percent_of_strongest": 18, "kinetic_energy_and_motion": "Sb 51%, Ag 35%"}, {"frequency_cm-1": 188, "symmetry": "A1", "area_percent_of_strongest": 39, "kinetic_energy_and_motion": "S 95%; stretches Ag–S"}, {"frequency_cm-1": 229, "symmetry": "E", "area_percent_of_strongest": 3, "kinetic_energy_and_motion": "S 96%; stretches Ag–S"}, {"frequency_cm-1": 233, "symmetry": "E", "area_percent_of_strongest": 3, "kinetic_energy_and_motion": "S 91%; stretches Ag–S"}, {"frequency_cm-1": 243, "symmetry": "E", "area_percent_of_strongest": 12, "kinetic_energy_and_motion": "S 67%, Ag 19%; stretches Ag–S"}, {"frequency_cm-1": 268, "symmetry": "A1", "area_percent_of_strongest": 5, "kinetic_energy_and_motion": "S 75%, Ag 24%; stretches Ag–S"}, {"frequency_cm-1": 269, "symmetry": "E", "area_percent_of_strongest": 2, "kinetic_energy_and_motion": "S 78%, Ag 21%; stretches Ag–S"}, {"frequency_cm-1": 299, "symmetry": "E", "area_percent_of_strongest": 28, "kinetic_energy_and_motion": "S 83%; stretches Sb–S"}, {"frequency_cm-1": 316, "symmetry": "E", "area_percent_of_strongest": 43, "kinetic_energy_and_motion": "S 85%; stretches Ag–S and Sb–S"}, {"frequency_cm-1": 319, "symmetry": "A1", "area_percent_of_strongest": 100, "kinetic_energy_and_motion": "S 89%; stretches Sb–S"}], "optical_modes_by_where_symmetry_allows_them": {"Raman and infrared": "6A1 + 13E", "neither Raman nor infrared": "7A2"}, "mean_electronic_permittivity": 7.9}, "structure": {"cell": {"a": 10.931, "c": 9.261}, "sites": [["Ag", "18b", 0.0415, 0.4139, 0], ["Sb", "6a", 0, 0, 0.1333], ["S", "18b", 0.2135, 0.441, 0.6656]], "relaxed_in": "r²SCAN", "starting_structure": "a measured one from the Crystallography Open Database"}, "measured": ["The measured highest infrared-active phonon that isn't an LO mode is 322 cm⁻¹, seen as a shoulder, at liquid-nitrogen temperature, by infrared spectroscopy, on a powder in a CsI pellet (Soptrajanov et al., Neues Jahrbuch für Mineralogie, Abhandlungen, 1993).", "A measured frequency includes anharmonicity, which a harmonic one leaves out, and a mode that the measurement doesn't see can lie higher."], "ground_state": {"method": "r²SCAN", "program": "dft", "energy_above_hull_meV_per_atom": 9, "magnetic_order": "none"}, "notes_on_the_results": {"notes": ["Its lines under 50 cm⁻¹ aren't counted among the strongest, in the shares or in the efficiencies. They lie close to the laser's own line, and their areas go nearly as the inverse square of an unsure frequency. As calculated, and in percent of the strongest line above 50 cm⁻¹, those areas are 28 at 15, 14 at 31, 51 at 33, 29 at 38, 93 at 45 and 48 at 45 cm⁻¹.", "In the vibration at 319 cm⁻¹, with the largest move of an atom taken as 0.1 Å, the first-order changes of length include +0.02 to +0.05 Å for Ag–S (2.44 to 2.78 Å long, and changing most at 2.44) and −0.11 Å for Sb–S (2.47 Å long).", "With a least direct gap of only 1.75 eV in r²SCAN, the Raman strengths are rough, and in our test a gap of 1.2 eV gave ZnO the wrong strongest line. They grow fast as a gap narrows, so any error in the gap shows in them, and a laser of 2.33 eV that is near the real gap, or above it, gives other strengths, by resonance.", "The lowest frequency is too near zero to tell whether the crystal would distort, since for such a vibration a real one under 20 cm⁻¹ can't be told from an imaginary one.", "The polar mode at 15 cm⁻¹ is so soft that a small error in the forces would move it far.", "The remaining notes are on the crystal's structure and ground state.", "Its cell's c ends 6% longer than in the measured structure from which it began, which is beyond the usual error.", "The crystal lies 9 meV per atom above another structure of this formula, a measured one (COD 9009268) in space group P2_1/c."]}, "run_times": {"this_property": ["r²SCAN DFPT Γ-point phonons, permittivity and Born charges with their ground state (14 atoms, 54 k-points, further k-points of its own for the field's response): 65 s on 16 vCPUs (AMD EPYC).", "r²SCAN DFPT Γ-point phonons with their ground state (14 atoms, 176 k-points): 2.5 min on 16 vCPUs (AMD EPYC).", "r²SCAN DFPT Raman tensors and χ⁽²⁾ with their ground state (14 atoms, 4×4×4 k-mesh, further k-points of its own for the field's response): 2.8 min on 16 vCPUs (Intel Xeon).", "Together these used 1.7 vCPU-hours."]}}